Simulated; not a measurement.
{"series": "on bare Pt(111): M(C₅H₅)₂ dissociates at its bond to Cp", "what_changes": "the central atom M", "about": "These values are gathered from the members' own records, and the series may have further members that aren't given here. A pair of members is compared in the methods that have both. The methods disagree on it if two put it in opposite orders, each by more than any stated margin, and it's otherwise too close to tell if one is within that margin. Signs are counted likewise. A percentage is null where the mean size is within the margin. Agreement between methods doesn't show that they're right.", "quantities": [{"quantity": "the reaction energy, in eV", "methods_and_checks": ["Plane-wave PAW DFT on slabs in the DFT code, with no zero-point terms. A learned potential proposed the structures, r²SCAN+rVV10 converged them, and any other method is a single point on those. This sort of step missed our check against measurements. Against 10 barriers from the gas to the dissociation of H₂, CH₄ and NH₃ on elemental metals, derived from experiments, r²SCAN+rVV10 was off by 0.34 eV on average (55% of their mean size), and too low in 9. Of 24 differences over 0.3 eV between those cases, r²SCAN+rVV10 had the right sign in 24, and was off by 0.26 eV (35%) on average. Most of the references are for a rigid face, where ours relaxes. That of H₂ on Ru is on the way in from the gas, where ours is a later saddle. No precursor was checked. RPBE has no dispersion term, so can put a state that dispersion binds, as it does a large adsorbed molecule, far too high. The methods' agreement is therefore also counted without it."], "members": [{"member": "Co", "note": "Its own record lists a doubt.", "r²SCAN+rVV10": -3.81, "rev-vdW-DF2": -3.22, "RPBE": -1.03}, {"member": "Ru", "note": "Its own record lists a doubt.", "r²SCAN+rVV10": -2.8, "rev-vdW-DF2": -2.24, "RPBE": 0.06}], "agreement": {"margin": 0.03, "all methods but RPBE": {"on_each_member's_sign": {"agree": 2, "disagree": 0}, "on_each_pair's_order": {"agree": 1, "disagree": 0}}, "all methods": {"on_each_member's_sign": {"agree": 1, "disagree": 1}, "on_each_pair's_order": {"agree": 1, "disagree": 0}}, "rev-vdW-DF2 against r²SCAN+rVV10": {"on_each_member's_sign": {"agree": 2, "disagree": 0}, "on_each_pair's_order": {"agree": 1, "disagree": 0}, "mean_difference": 0.575, "mean_absolute_difference_as_percent_of_the_mean_size": 17.4, "mean_absolute_difference_in_changes_between_members_as_percent_of_their_mean_size": 3.0}, "RPBE against r²SCAN+rVV10": {"on_each_member's_sign": {"agree": 1, "disagree": 1}, "on_each_pair's_order": {"agree": 1, "disagree": 0}, "mean_difference": 2.82, "mean_absolute_difference_as_percent_of_the_mean_size": 85.3, "mean_absolute_difference_in_changes_between_members_as_percent_of_their_mean_size": 7.9}}}]}